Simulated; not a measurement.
{"formula": "Sr6CaZr(BO3)6", "space_group": "R-3", "property": "point defect", "of": {"defect": "Nb on Zr's site"}, "method": {"name": "r²SCAN supercell at one k-point, searched from several starting structures in PBEsol, corrected for its size, and set against HSE06's band edges", "program": "VASP 6.6.1, with our DFT code for the band edges and the permittivity, and pydefect 0.10.1 for the correction"}, "notes": ["Charges from +1 to −3 were calculated, in a supercell of 128 atoms whose images lie 12.3 Å apart. There, at one mean-value k-point, away from Γ, VASP relaxed 19 defect structures with PBEsol, and then, with r²SCAN, the best at each charge that the defect held. A relaxation stops, often at its first step in the second functional, once it is predicted to gain under 4 meV more in the first or 8 meV in the second, and that gain is counted. One that runs out of steps may have up to 50 meV left. The size correction (after Kumagai and Oba) uses a static permittivity of 11.7 to 12.0 by axis.", "Where Nb has a partly filled d or f shell, its levels are less sure, since r²SCAN misplaces such a shell.", "Each charge's spin was chosen at a k-point that splits degenerate levels, and in PBEsol unless another came close there, so a higher one may be the true one. Only the nearest neighbours are listed, so longer bonds may be left out.", "The remaining notes are on the crystal's structure and ground state.", "The gap in r²SCAN is typically 20 to 30% too narrow, by our tests."], "caution": "Some of these results are doubtful; see the notes after them.", "structure": {"cell": {"a": 12.298, "c": 9.349}, "sites": [["Sr", "18f", 0.0365, 0.4664, 0.3133], ["Ca", "3a", 0, 0, 0], ["Zr", "3b", 0, 0, 0.5], ["B", "18f", 0.0598, 0.1968, 0.2371], ["O", "18f", 0.006, 0.264, 0.1906], ["O", "18f", 0.0353, 0.8673, 0.1531], ["O", "18f", 0.0449, 0.1601, 0.3819]], "relaxed_in": "r²SCAN", "starting_structure": "a calculated one from the Materials Cloud three-dimensional crystals database, as copied in the data set Massive Atomic Diversity"}, "values": {"stable_charges": null, "transition_levels": null}, "ground_state": {"method": "r²SCAN", "program": "our DFT code", "energy_above_hull_meV_per_atom": 0, "magnetic_order": "none"}, "notes_on_the_results": {"notes": ["The band edges are HSE06's, by our DFT code, 6.1 eV apart. Aligned by the mean electrostatic potential, HSE06's valence-band top lies 0.84 eV below r²SCAN's, and its conduction-band bottom 0.39 eV above r²SCAN's, whose gap is 4.85 eV with the supercell's settings. Unless it is said below, a deep level stays put while those edges move, so its depth changes by that edge's shift.", "The defect's levels aren't settled, since at a charge of −3 a run didn't finish or didn't settle.", "The study goes on without counting those runs of the defect, so none of the numbers below is settled. That leaves no calculated state at a charge of −3, though one there may be stable. It may lie far lower, so any formation energy below may be far too high, and any charge beyond those that were calculated is a guess. As the Fermi level rises through the gap, the defect's charge goes from +1 to 0, then −1, then −2. (+1/0) lies 3.46 eV above the valence-band top and 2.63 eV below the conduction-band bottom. (0/−1) lies 4.31 eV above the valence-band top and 1.77 eV below the conduction-band bottom. (−1/−2) lies 5.70 eV above the valence-band top and 0.39 eV below the conduction-band bottom. A missing state could only deepen the donor level.", "At a charge of +1, it has 6 O at 1.99 Å, where Zr had 6 O at 2.08 Å. At a charge of 0, with one unpaired electron and 94% of the atoms' spin on one Nb, it has 6 O at 2.07 Å, where Zr had 6 O at 2.08 Å. At a charge of −1, with two unpaired electrons and 94% of the atoms' spin on one Nb, it has 6 O at 2.13 to 2.22 Å, where Zr had 6 O at 2.08 Å. At a charge of −2, with one unpaired electron and 86% of the atoms' spin on one Nb, it has 6 O at 2.26 Å, where Zr had 6 O at 2.08 Å.", "Formation energy, not settled: 0.52 eV with the Fermi level in mid-gap (−2.52 eV at the valence-band top and −1.22 eV at the conduction-band bottom), under the conditions of growth that favour the defect most, with chemical potentials, counted from the elements at 0 K, of −0.86 eV for Nb and −3.41 eV for Zr, in equilibrium with solid Sr₃(BO₃)₂ from the Materials Project, solid SrCaB₂O₅ (structure by analogy), solid NbB from the Materials Project, solid SrB₂O₄ from the Materials Project and solid Sr₂Nb₂O₇ from the Materials Project. Where the energy is below zero, the defect would form until it had moved the Fermi level.", "At a charge of 0 the defect can capture a hole from the valence-band top, which frees 3.46 eV. Its luminescence isn't settled, since its levels aren't, so these numbers are only for information. The atoms then move, by 2.4 amu^½ Å in mass-weighted distance, and give 1.27 eV to phonons, so the emission peaks at 2.18 eV. Of that relaxation, 0.41 eV is the correction for the cell's size, mostly for the ions' polarisation beyond it. The motion and its forces are only those within the cell. By the forces that set off that motion, the phonons' mean energy is 87 meV, and so the Huang–Rhys factor is 15. That makes the band 0.78 eV wide at half its height in the cold, and 0.81 eV at 300 K. The two states' parabolas cross 0.94 eV up, which is the classical barrier to capture without light. Any error in HSE06's gap passes into these energies."], "on_the_method": {"known_error": "Twenty donors' levels were 0.15 eV from measured ones on average, but the seven deeper than 0.1 eV were 0.4 off and the worst 1.4; formation energies were 0.5 eV off for Schottky and Frenkel pairs, nearly all in halides, and a like calculation of neutral oxygen vacancies was 0.8 eV off."}}, "run_times": {"this_property": ["Our DFT code, r²SCAN single point (32 atoms, 3×3×3 k-mesh): 9 s on 4 vCPUs (Intel Xeon 6975P-C).", "Our DFT code, HSE06 single point with band energies (32 atoms, 3×3×3 k-mesh, bands at 1 k-point): 1.8 min on 16 vCPUs (AMD EPYC).", "Our DFT code, r²SCAN single point with band energies (32 atoms, 54 k-points, bands at 4 k-points): 10 s on 16 vCPUs (AMD EPYC).", "Our DFT code, r²SCAN DFPT Γ-point phonons, permittivity and Born charges with their ground state (32 atoms, 3×3×3 k-mesh, further k-points of its own for the field's response): 59 s on 16 vCPUs (AMD EPYC).", "pydefect, finite-size charge corrections, 22 runs: 2 to 3 s each on 4 vCPUs, summing to 56 s.", "Its runs, timed or not, include those on the perfect crystal, and any on an element, but not those behind its hull of competing phases."]}}